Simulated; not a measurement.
{"formula": "SrRuF6", "space_group": "P-1", "property": "electronic permittivity and Born charges", "method": {"name": "HSE06 perturbation theory, with the ions held, on the structure from r²SCAN, in its magnetic order", "program": "dft", "known_error": "In our tests of HSE06 on 15 magnetic insulators, beside four in which it gave no value or didn't finish, the electronic permittivity was typically 6% from the measured one, and no crystal's mean error was much over 10%, except in two compounds of Eu, whose values were 20 and 51% too high, but no tested crystal had a moment on a 4d or 5d metal."}, "notes": ["The indices and the reflectance, at normal incidence, hold well below the gap and above the vibrations, and the polarisability is by Clausius and Mossotti's relation. A single permittivity is a mean over directions, and the single index and the reflectance follow from the mean electronic permittivity. The principal indices are listed lowest first, and the birefringence is their spread.", "Tensors have x along a and y in the plane of a and b, and a Born tensor is that of the atom at its site's listed position, with a row for each direction of the field. An element's sites are numbered in the structure's order.", "The structure's stability wasn't tested in HSE06.", "The remaining notes are on the crystal's structure and ground state.", "r²SCAN can choose the wrong magnetic order, or give one to a crystal that really has none."], "caution": "Some of these results are doubtful; see the notes after them.", "values": {"electronic_permittivity": 2.61, "refractive_index": 1.62, "principal_refractive_indices": [1.586, 1.604, 1.66], "birefringence": 0.073, "reflectance_below_the_gap": 0.056, "electronic_polarisability_Å3_per_formula_unit": 8.58, "electronic_permittivity_tensor": [[2.61, 0.08, 0.06], [0.08, 2.59, 0.07], [0.06, 0.07, 2.65]], "born_charges_e": [{"site": "Sr", "mean": 2.71, "tensor": [[2.72, 0.13, -0.03], [-0.02, 2.73, 0.1], [0.13, 0.01, 2.69]]}, {"site": "Ru", "mean": 3.89, "tensor": [[3.97, 0.41, 0.16], [0.56, 3.79, 0.14], [0, 0.22, 3.92]]}, {"site": "F1", "mean": -1.1, "tensor": [[-1.41, -0.74, 0.2], [-0.71, -1.16, 0.2], [0.23, 0.19, -0.73]]}, {"site": "F2", "mean": -1.1, "tensor": [[-0.99, 0.19, -0.57], [0.16, -0.85, 0.31], [-0.62, 0.28, -1.47]]}, {"site": "F3", "mean": -1.1, "tensor": [[-0.95, 0.29, 0.31], [0.28, -1.25, -0.63], [0.32, -0.58, -1.11]]}]}, "structure": {"cell": {"a": 4.637, "b": 4.672, "c": 4.894, "alpha": 97.51, "beta": 97.85, "gamma": 98.33}, "sites": [["Sr", "1a", 0, 0, 0], ["Ru", "1h", 0.5, 0.5, 0.5], ["F", "2i", 0.1634, 0.2628, 0.573], ["F", "2i", 0.2541, 0.5612, 0.1649], ["F", "2i", 0.4369, 0.8401, 0.7456]], "relaxed_in": "r²SCAN", "starting_structure": "a calculated one, made by putting other elements into a structure from the Materials Project or the Crystallography Open Database and relaxing it with the learned potential PET-OMat"}, "ground_state": {"method": "r²SCAN", "program": "dft", "energy_above_hull_meV_per_atom": 0, "magnetic_order": "antiferromagnetic", "kind_of_order_is_decided_in_this_method": false}, "notes_on_the_results": {"notes": ["Where the gap without exact exchange is narrow or closed, as it is here, HSE06's electronic permittivity can be far off.", "The remaining notes are on the crystal's structure and ground state.", "The crystal's relaxation began in space group R-3 with 8 atoms in the primitive cell, and didn't keep that symmetry.", "The magnetic order is undecided, since the lowest states are too close to rank with confidence.", "Without a U, the gap in r²SCAN of a compound with moments on an open d shell can be several times too narrow.", "The ground state leaves out spin–orbit coupling, which is strong on Ru, and can change or remove the moments, and with them the order and any gap."]}, "run_times": {"this_property": ["HSE06 single point (16 atoms, 40 k-points, spin-polarised): 73 s on 16 vCPUs (Intel Xeon).", "HSE06 DFPT permittivity and Born charges with their ground state (16 atoms, 40 k-points, spin-polarised): 20 min on 32 vCPUs (Intel Xeon).", "Together these used 11 vCPU-hours."]}}